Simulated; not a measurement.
{"formula": "MgRh2Zn2Ga2", "space_group": "R-3m", "property": "Bader charges", "method": {"name": "r²SCAN, with Bader's analysis of the density", "program": "our DFT code", "known_error": "In our tests on over 100 crystals, our DFT code's and VASP's mean charges of an element differed by 0.01 e in the median, and by about 0.3 e at most, in perchlorates, where our DFT code's match a calculation with all the electrons."}, "notes": ["A Bader charge is not an oxidation state: in a salt it's usually smaller, and in an alloy it also counts how the atoms share the space.", "Our own script averages the atoms' charges, and gives any maximum of the density on a bond between two like atoms of a non-metal or metalloid to those atoms.", "Electrons between the atoms, as in an electride, count as an atom's unless the density has a maximum there."], "values": {"mean_charges_e": {"Mg": 1.61, "Rh": -1.2, "Zn": 0.23, "Ga": 0.17}, "mean_basin_volumes_Å3": {"Mg": 5.2, "Rh": 20.5, "Zn": 14.1, "Ga": 15.1}}, "structure": {"cell": {"a": 4.283, "c": 19.729}, "sites": [["Mg", "3a", 0, 0, 0], ["Rh", "6c", 0, 0, 0.2695], ["Zn", "6c", 0, 0, 0.1389], ["Ga", "6c", 0, 0, 0.4061]], "relaxed_in": "r²SCAN", "starting_structure": "a calculated one from the Alexandria database"}, "ground_state": {"method": "r²SCAN", "program": "our DFT code", "energy_above_hull_meV_per_atom": 63, "magnetic_order": "none"}, "notes_on_the_results": {"notes": ["The remaining notes are on the crystal's structure and ground state.", "The crystal's relaxation began in space group C2/m with 7 atoms in the primitive cell, and ended within 0.03 Å of the higher symmetry of space group R-3m."]}, "run_times": {"this_property": ["Our DFT code, r²SCAN single point with Bader charges (7 atoms, 864 k-points): 12 s on 16 vCPUs (AMD EPYC)."]}}